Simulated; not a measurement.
{"formula": "CoMn2Fe3(PO4)6", "space_group": "P1", "property": "effective masses", "method": {"name": "r²SCAN+U without spin–orbit coupling or phonons, as the bare bands' conductivity masses, averaged over each edge's carriers at 300 K", "program": "The DFT code and BoltzTraP2 26.3.1"}, "notes": ["A carrier's mass is the harmonic mean over directions.", "The distance to the next band is the least at one k-point, among the states within 0.1 eV of the edge.", "A density-of-states mass is that of one band with both spins which would hold as many carriers.", "The moments are held in their order, which a real crystal may have lost at 300 K. Another order, even of nearly the same energy, can halve or double a heavy mass.", "Values are capped at 50 mₑ. A heavier mass is only rough, and the interpolation's noise can make it far too light.", "These masses can depend strongly on the U, and with the same U two codes differed by a quarter in one of our tests. Real carriers in such a crystal may hop as small polarons, which are left out.", "Coordinates of k are in the reciprocal axes of the conventional cell.", "The remaining notes are on the crystal's structure and ground state.", "In our tests on oxides, the gap in r²SCAN with a U missed measured ones by 0.5 eV on average, and was about as often too wide as too narrow.", "r²SCAN+U can choose the wrong magnetic order, or give one to a crystal that really has none.", "With a U, an order of the d orbitals can distort a crystal far more than it really does."], "caution": "Some of these results are doubtful; see the notes after them.", "structure": {"cell": {"a": 8.203, "b": 8.235, "c": 8.558, "alpha": 93.29, "beta": 117.72, "gamma": 117.09}, "sites": [["Co", "1a", 0, 0, 0], ["Mn", "1a", 0.6972, 0.6376, 0.3393], ["Mn", "1a", 0.7005, 0.1385, 0.8406], ["Fe", "1a", 0.399, 0.2781, 0.6806], ["Fe", "1a", 0.4002, 0.7805, 0.181], ["Fe", "1a", 0.9968, 0.497, 0.5004], ["P", "1a", 0.1747, 0.3849, 0.8757], ["P", "1a", 0.2201, 0.8945, 0.8044], ["P", "1a", 0.4878, 0.1981, 0.375], ["P", "1a", 0.4951, 0.6854, 0.5906], ["P", "1a", 0.9034, 0.5933, 0.0907], ["P", "1a", 0.9109, 0.0777, 0.3054], ["O", "1a", 0.0294, 0.7432, 0.6083], ["O", "1a", 0.0537, 0.4568, 0.7346], ["O", "1a", 0.1211, 0.9768, 0.8706], ["O", "1a", 0.1235, 0.0973, 0.4462], ["O", "1a", 0.1297, 0.6335, 0.1638], ["O", "1a", 0.2661, 0.2996, 0.8046], ["O", "1a", 0.2694, 0.6451, 0.5209], ["O", "1a", 0.2758, 0.1803, 0.2355], ["O", "1a", 0.3373, 0.8211, 0.9455], ["O", "1a", 0.3682, 0.5375, 0.0709], ["O", "1a", 0.4026, 0.0521, 0.7825], ["O", "1a", 0.5032, 0.0362, 0.3053], ["O", "1a", 0.5239, 0.5301, 0.6608], ["O", "1a", 0.5352, 0.2033, 0.5724], ["O", "1a", 0.5384, 0.6945, 0.4304], ["O", "1a", 0.6655, 0.889, 0.7487], ["O", "1a", 0.6713, 0.4029, 0.4005], ["O", "1a", 0.7271, 0.8747, 0.2809], ["O", "1a", 0.7341, 0.389, 0.9317], ["O", "1a", 0.8571, 0.5818, 0.2492], ["O", "1a", 0.8652, 0.0688, 0.1074], ["O", "1a", 0.8732, 0.7468, 0.0186], ["O", "1a", 0.8979, 0.2427, 0.3718], ["O", "1a", 0.9971, 0.2299, 0.9037]], "relaxed_in": "r²SCAN+U (U = 2.3 eV on Co, 1.7 eV on Mn and 2.5 eV on Fe)", "starting_structure": "a calculated one from the Materials Project"}, "values": {"electron_mass_mₑ": 8.4, "electron_masses_by_direction_mₑ": {"at 19° from the normal to the ac plane": 4.5, "along a": 8.0, "normal to the ab plane": "over 50"}, "electron_density_of_states_mass_mₑ": 6.2, "effective_density_of_conduction_states_at_300_K_per_cm3": 3.9e+20, "conduction_bottom_at": "zone-boundary point k = (0.5, 0, −0.5)", "distance_to_the_next_conduction_band_of_its_spin_eV": 0.48, "distance_to_the_conduction_bottom_of_the_other_spin_eV": 0.04, "hole_mass_mₑ": 4.9, "hole_masses_by_direction_mₑ": {"at 15° from [1−11]": 2.9, "at 19° from [011]": 6.4, "at 9° from [110]": 8.8}, "hole_density_of_states_mass_mₑ": 4.5, "effective_density_of_valence_states_at_300_K_per_cm3": 2.4e+20, "valence_top_at": "zone-boundary point k = (0, 0.5, −0.5)", "distance_to_the_next_valence_band_of_its_spin_eV": 0.05, "distance_to_the_valence_top_of_the_other_spin_eV": 0.01}, "ground_state": {"method": "r²SCAN+U", "program": "dft", "energy_above_hull_meV_per_atom": 60, "magnetic_order": "ferrimagnetic", "kind_of_order_is_decided_in_this_method": false}, "notes_on_the_results": {"notes": ["Electrons, whose edge lies at the zone-boundary point k = (0.5, 0, −0.5): 4.45 mₑ at 19° from the normal to the ac plane, 7.96 along a and 170 normal to the ab plane, with a harmonic mean of 8.42. Their density-of-states mass, that of one band with both spins which would hold as many carriers as all their valleys do, is 6.18 mₑ. At the edge's own wavevector, the next band of its spin lies 1.85 eV higher. Among the states within 0.1 eV of the edge, that vertical distance falls to about 0.48 eV. The other spin's edge lies about 0.04 eV higher.", "HSE06 puts the conduction bottom at zone-boundary point k = (0.5, 0, 0), so the electrons' masses may differ from these.", "The gap of these bands, 0.94 eV, is well under HSE06's, 2.26, but HSE06 can overstate the gaps of such compounds, so either may be the nearer.", "The remaining notes are on the crystal's structure and ground state.", "The crystal's relaxation began in space group R3 with 36 atoms in the primitive cell, and didn't keep that symmetry."], "on_the_method": {"known_error": "We have no test on magnets or on bands as narrow as its electrons' and holes', whose masses depend strongly on the functional and the U, and whose real carriers often hop as small polarons."}}, "run_times": {"this_property": ["r²SCAN+U single point with band energies, 6 runs (36 atoms, 120 k-points, spin-polarised): from 1.9 min (bands at 1 k-point) to 7.3 min (bands at 320 k-points) on 16 vCPUs (AMD EPYC), summing to 27 min.", "BoltzTraP2, band interpolation and Boltzmann transport (36 atoms, 14 bands, 387 irreducible k-points): 7 s on 4 vCPUs (AMD EPYC).", "Together these used 7.3 vCPU-hours."]}}